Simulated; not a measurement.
{"formula": "Sr2PtGe", "space_group": "P2_1/m", "property": "surface energy and work function", "of": {"face": "(1 0 3)", "termination": "Sr0.5Pt0.5Ge0.5 (out of Sr2PtGe), with Sr1.5Pt0.5Ge0.5 (out of Sr2PtGe) at 2.37 Å and Sr2PtGe at 4.75 Å beneath it as cut"}, "method": {"name": "r²SCAN on a slab", "program": "dft", "known_error": "In our r²SCAN tests, work functions were 0.2 eV too low on average and up to 0.7 (37 faces of 16 crystals), and five elements' mean surface energies within 21% of measurement; compounds' are untested."}, "notes": ["The surface stress is rough: in our test on one face of a metal, it went from 0.8 to 1.9 N/m with the mesh and the thickness.", "The cut isn't flat, but goes round some atoms.", "The slab is bare and stoichiometric. A learned potential (PET-OMat) chose its cut and starting positions, from which r²SCAN relaxed it, with its middle held. A reconstruction may have been missed, and no other thickness was tried.", "The values leave out spin–orbit coupling."], "caution": "Some of these results are doubtful; see the notes after them.", "structure": {"cell": {"a": 5.727, "b": 4.621, "c": 8.797, "beta": 101.54}, "sites": [["Sr", "2e", 0.2117, 0.25, 0.4303], ["Sr", "2e", 0.7238, 0.25, 0.9238], ["Pt", "2e", 0.1795, 0.25, 0.7726], ["Ge", "2e", 0.6768, 0.25, 0.2704]], "relaxed_in": "r²SCAN", "starting_structure": "a calculated one from the Alexandria database", "slab": {"atoms": 40, "thickness_A": 11.9, "surface_cell": {"a": 4.62, "b": 20.81, "gamma": 90.0}}}, "values": {"surface_energy_J_per_m2": 0.89, "work_function_eV": 2.85, "tensile_surface_stress_averaged_over_directions_N_per_m": 0.4, "outer_atoms_move_out_from_slab_middle_A": {"Sr": -0.07, "Ge": 0.28, "Pt": -0.17}}, "ground_state": {"method": "r²SCAN", "program": "dft", "energy_above_hull_meV_per_atom": 21, "magnetic_order": "none"}, "notes_on_the_results": {"notes": ["Those differ slightly, which adds to the error of any difference between the runs, and can by itself fail a check.", "Relaxing moves Ge atoms by up to 1.3 Å, so the values are of a face that has rearranged, and may no longer end as it was cut.", "The cut breaks 14.6 Sr–Pt (3.13 to 3.49 Å), 12.5 Sr–Ge (3.11 to 3.46 Å) and 10.4 Sr–Sr (3.88 to 3.93 Å) bonds per nm², for the two new faces together.", "Another cut of this face gives 0.84 J/m²."]}, "run_times": {"this_property": ["The learned potential PET-OMat, first guess at the structure, which DFT may not use (8 atoms): 8 s on 4 vCPUs (Intel Xeon).", "The learned potential PET-OMat, screening and relaxations of candidate slabs, 3 runs (at most 112 atoms): from 28 s (1 face) to 96 s (14 faces) on 16 vCPUs (Intel Xeon), summing to 2.6 min.", "r²SCAN relaxation in a fixed cell, 5 runs (cell with vacuum): from 33 s (16 atoms, 56 k-points, 5 steps) to 3.4 min (40 atoms, 16 k-points, 13 steps) on 16 vCPUs (Intel Xeon), summing to 8.8 min.", "r²SCAN single point (24 atoms, 72 k-points, cell with vacuum): 2.0 min on 16 vCPUs (Intel Xeon).", "r²SCAN single point, 7 runs: from 16 s (8 atoms, 1,008 k-points) to 2.1 min (40 atoms, 36 k-points, cell with vacuum) on 16 vCPUs, summing to 6.2 min.", "Together these used 5.2 vCPU-hours.", "These runs were for 5 cuts of its faces together."]}}